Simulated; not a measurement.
{"formula": "Ir3PdGe4", "space_group": "Pm", "property": "Bader charges", "method": {"name": "r²SCAN, with Bader's analysis of the density", "program": "our DFT code", "known_error": "In our tests on over 100 crystals, our DFT code's and VASP's mean charges of an element differed by 0.01 e in the median, and by about 0.3 e at most, in perchlorates, where our DFT code's match a calculation with all the electrons."}, "notes": ["Sites are numbered by element in the order of the structure's list, and are given only where an element's atoms differ by 0.05 e or more.", "A Bader charge is not an oxidation state: in a salt it's usually smaller, and in an alloy it also counts how the atoms share the space.", "Our own script averages the atoms' charges, and gives any maximum of the density on a bond between two like atoms of a non-metal or metalloid to those atoms.", "Electrons between the atoms, as in an electride, count as an atom's unless the density has a maximum there.", "The values leave out spin–orbit coupling."], "values": {"mean_charges_e": {"Ir": -0.65, "Pd": -0.3, "Ge": 0.56}, "charges_of_unlike_sites_e": {"Ir1": -0.65, "Ir2": -0.62, "Ir3": -0.67, "Ge1": 0.53, "Ge2": 0.56, "Ge3": 0.58, "Ge4": 0.58}, "mean_basin_volumes_Å3": {"Ir": 18.7, "Pd": 16.6, "Ge": 13.3}}, "structure": {"cell": {"a": 5.591, "b": 3.573, "c": 6.292, "beta": 90.39}, "sites": [["Ir", "1a", 0, 0, 0], ["Ir", "1a", 0.5, 0, 0.0843], ["Ir", "1b", 0.0016, 0.5, 0.5932], ["Pd", "1b", 0.503, 0.5, 0.494], ["Ge", "1a", 0.3005, 0, 0.7183], ["Ge", "1a", 0.8204, 0, 0.3682], ["Ge", "1b", 0.1862, 0.5, 0.2164], ["Ge", "1b", 0.6985, 0.5, 0.8776]], "relaxed_in": "r²SCAN", "starting_structure": "a calculated one from the Open Quantum Materials Database"}, "ground_state": {"method": "r²SCAN", "program": "our DFT code", "energy_above_hull_meV_per_atom": 0, "magnetic_order": "none"}, "run_times": {"this_property": ["Our DFT code, r²SCAN single point with Bader charges (8 atoms, 672 k-points): 26 s on 16 vCPUs (AMD EPYC)."]}}